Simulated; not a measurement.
{"property": "hyperfine couplings of a paramagnetic defect, as ESR and ENDOR would see them", "host": "wurtzite AlN", "formula": "AlN", "defect": "O on a site of N next to a vacancy of Al", "symbol": "O_N–v_Al", "charge": 0, "spin_S": "1", "method": "Every coupling is calculated by DFT, and not measured, in the plane-wave PAW program VASP 6.6.1 (a patched build), with the tensors as in Szász, Hornos, Marsman and Gali (Phys. Rev. B 88, 075202). Each is under its method's name: the screened hybrid HSE06; DD-PBE0, an unscreened hybrid with a share of 1/ε∞ = 0.236 of exact exchange (with ε∞ from r²SCAN in our DFT code); the meta-GGA r²SCAN; or the GGA PBEsol. With less exact exchange a trapped carrier tends to spread further. The cell has 160 sites, on r²SCAN's lattice from our DFT code, with the Γ point alone, a cutoff of 400 eV and the PAW files Al_GW, N and O. The starting structure and the spin came from an earlier search over sites, shapes and spins, in r²SCAN and HSE06 in our DFT code. HSE06 relaxed it at that spin, aiming at forces under 0.05 eV/Å. Each method was then made self-consistent at that one structure and spin, from HSE06's orbitals. To show the one k-point's error, which is probably smaller in the hybrids, PBEsol was also run on a 2×2×2 Monkhorst–Pack mesh. The contact term includes VASP's perturbative term for the core's polarisation at N and O, which VASP finds with a GGA's potential in every method. It leaves out the frozen core's polarisation at Al. No zero-field splitting is given, since this method can't give one for spins on heavier atoms or on separate anions. The calculation is scalar-relativistic, with no spin–orbit coupling, and so has no g shift and no orbital term. It has no vibrations either. Nuclear spins, moments and abundances are from EasySpin's table, after Stone (IAEA INDC(NDS)-0658 and 0650).", "lab_check": "For nuclei other than transition-metal guests' own, the method passed its check against 73 measured couplings of 45 centres: HSE06's median error in a coupling's size was 7%, with 65 within 30%. DD-PBE0's was 7%, r²SCAN's 10% and PBEsol's 19%. HSE06's median error in 16 measured quadrupole couplings' sizes was 8%, and 58 of 71 centres had the point group of their source's model. Signs weren't checked, and many of the measured values were read from abstracts or from others' tables. Another 8 measured centres have no finished calculation.", "known_error": "In tests in HSE06 on a few centres, the largest coupling of the atom with the most spin changed by up to 7% in a cell twice as large (5 centres, in SiC, AlN, Si₃N₄ and HfO₂), by up to 3% with a higher cutoff and finer grids (9 centres), and by under 1% when relaxed further (10). In the first two of those tests, weaker couplings changed by up to 11% and 6%. All of those were at the Γ point. For five more centres in smaller cells of InGaZnO₄, In₂O₃ and ZnO, three of them at a mean-value point, the higher cutoff and finer grids changed none by over 4%. In narrower gaps the spin reaches further, and the errors are larger: for Se⁺ in Si, in PBEsol, 512 sites on a mesh changed the nearest Si's coupling by about 20%, and a weaker one by over a factor of two. Each PAW file was tested on a few small radicals or free ions, against all-electron X2C in PySCF in the same functional, with the coupling's operator by our own code. Each isotope below has VASP's error in a for the worst test with s-like spin, and for the worst with pure p or d spin, whose a comes from polarisation alone, where there was such a test. Those errors are percentages of the all-electron HSE06 value, and a positive one lies on the side away from zero. With p or d spin, much of r²SCAN's and PBEsol's difference from HSE06 in a is this error in the core's treatment, so b and the atoms' spins compare the functionals more fairly. The field gradients weren't tested in that way. Quadrupole couplings of B, Zn, Ga, Ge and In may be somewhat off. Searching 61 defects again, with three times the random moves, found a lower state at 7 of their 183 stable charges (4%).", "definitions": "Couplings are for H = S·A·I, with the state's whole spin S, and include the sign of the isotope's magnetic moment. The isotropic part a is the contact term. The axial part b is half of the dipolar principal value of largest size, so an axial tensor has a + 2b along its axis and a − b across it. At g = 2, 28.0 MHz splits a line by 1 mT. Vzz is the electric field gradient's principal value of largest size, and η is |Vxx − Vyy|/|Vzz|. In the methods other than HSE06, b and Vzz are from the principal values whose axes lie nearest to HSE06's. An atom's spin is the net spin, in electrons, of all the space that is nearer to it than to any other atom, so a vacancy's is shared among its neighbours. The parts by angular momentum are those within its PAW sphere, which misses much of a diffuse orbital and can take in some of a neighbour's. Places are in Å from the defect's middle. They and the axes are in the Cartesian frame of the primitive cell below. A small v is a vacancy.", "notes": ["Another state, with Sz = 0, was relaxed too, and in HSE06 lies 0.04 eV above this one. That one has opposed spins, and so is a mixture of spin states, whose own energies usually lie further apart.", "The quadrupole coupling of Al may be somewhat too small, through its PAW file."], "structure_in_HSE06": {"in_words": "One O lies on a 4-fold site of N, with 3 Al at 1.82 Å. A 4-fold site of Al is empty, 2.18 Å from the O.", "atoms_as_element_x_y_z_spin": ["O 0.00 1.03 -0.35 0.00", "Al 1.56 1.68 0.34 0.00", "Al -1.56 1.68 0.34 0.00", "Al 0.00 0.78 -2.15 0.00", "N 0.00 -1.05 2.38 0.24", "N 1.75 -2.05 -0.31 0.77", "N -1.75 -2.05 -0.31 0.77"]}, "spin_on_all_atoms_by_element": {"HSE06": {"Al": 0.01, "N": 1.99, "O": 0.0}, "DD-PBE0": {"Al": 0.01, "N": 1.99, "O": 0.0}, "r²SCAN": {"Al": 0.0, "N": 2.0, "O": 0.0}, "PBEsol": {"Al": 0.04, "N": 1.96, "O": 0.0}, "PBEsol on the mesh": {"Al": 0.05, "N": 1.95, "O": 0.0}}, "isotopes": {"¹⁷O": {"I": "5/2", "γ/2π_MHz/T": -5.774, "Q_barn": -0.0256, "natural_abundance_percent": 0.038, "tests_on_radicals": {"with s-like spin": {"all_electron_a_in_HSE06_MHz": -275, "VASP's_error_percent": {"HSE06": 3, "r²SCAN": 15, "PBEsol": 6}}, "with pure p spin": {"all_electron_a_in_HSE06_MHz": -58.8, "VASP's_error_percent": {"HSE06": 5, "r²SCAN": 69, "PBEsol": 19}}, "VASP's_error_in_b_in_HSE06_percent": 2}}, "¹⁴N": {"I": "1", "γ/2π_MHz/T": 3.078, "Q_barn": 0.02044, "natural_abundance_percent": 99.632, "tests_on_radicals": {"with s-like spin": {"all_electron_a_in_HSE06_MHz": 127, "VASP's_error_percent": {"HSE06": 2, "r²SCAN": 13, "PBEsol": 5}}, "with pure p spin": {"all_electron_a_in_HSE06_MHz": 26.2, "VASP's_error_percent": {"HSE06": 6, "r²SCAN": 67, "PBEsol": 22}}, "VASP's_error_in_b_in_HSE06_percent": 3}}, "²⁷Al": {"I": "5/2", "γ/2π_MHz/T": 11.103, "Q_barn": 0.1466, "natural_abundance_percent": 100.0, "tests_on_radicals": {"with s-like spin": {"all_electron_a_in_HSE06_MHz": 640, "VASP's_error_percent": {"HSE06": -1, "r²SCAN": -5, "PBEsol": 0}}, "with pure p spin": {"all_electron_a_in_HSE06_MHz": -118, "VASP's_error_percent": {"HSE06": 4, "r²SCAN": 11, "PBEsol": -4}}, "VASP's_error_in_b_in_HSE06_percent": 0}}}, "about_the_shells": "No symmetry was imposed on the runs. The approximate point group has those of the crystal's operations that keep the nearby atoms within 0.07 Å (0.2 Å in a flexible network, if its bonds match), and the main spins and their couplings within 15%, in HSE06 or on a mesh if one was run. Spins and tensors are averaged over it, since the supercell and its k-point often have less symmetry than the defect. Where they split like nuclei by more than that, the group found is too low. A shell is the nuclei of one element that lie about as far from the defect's middle and whose principal values match within about 5% of the largest, by symmetry or by chance. Its values are their mean, and its place, neighbours and axis are those of one of them. Only the defect's own atoms, those with the most spin and the most strongly coupled are given, and none that lies nearly as close to the defect's image in the next cell. The values are for one frozen structure, whose spin can be gathered on fewer atoms than ESR finds. A real centre that hops or tunnels between like distortions shows their average, and one on another of the host's sites may differ.", "approximate_point_group": "Cs", "shells": [{"nucleus": "¹⁷O", "count": 1, "role": "the defect's own", "place_Å": "0.00 1.03 -0.35", "from_the_nearest_atom_with_the_most_spin_Å": 3.55, "neighbours": "3 Al at 1.82 Å", "spin_on_each_atom": {"HSE06": -0.001, "DD-PBE0": -0.001, "r²SCAN": -0.001, "PBEsol": 0.001, "PBEsol on the mesh": 0.001}, "isotropic_a_MHz": {"HSE06": 1.28, "DD-PBE0": 1.3, "r²SCAN": 1.28, "PBEsol": 0.88, "PBEsol on the mesh": 0.89}, "core's_part_of_a_in_HSE06_MHz": 0.02, "axial_b_MHz": {"HSE06": 0.13, "DD-PBE0": 0.12, "r²SCAN": 0.11, "PBEsol": 0.06, "PBEsol on the mesh": 0.07}, "principal_values_in_HSE06_MHz": [1.53, 1.27, 1.03], "quadrupole_coupling_eQVzz/h_MHz": {"HSE06": 3.41, "DD-PBE0": 3.39, "r²SCAN": 3.26, "PBEsol": 3.23, "PBEsol on the mesh": 3.25}, "η_in_HSE06": 0.02}, {"nucleus": "¹⁴N", "count": 2, "role": "the one with the most spin in HSE06", "place_Å": "-1.75 -2.05 -0.31", "neighbours": "3 Al at 1.87 to 1.88 Å", "spin_on_each_atom": {"HSE06": 0.767, "DD-PBE0": 0.764, "r²SCAN": 0.72, "PBEsol": 0.625, "PBEsol on the mesh": 0.632}, "spin_in_its_sphere_in_HSE06": {"s": 0.02, "p": 0.484}, "isotropic_a_MHz": {"HSE06": 14.8, "DD-PBE0": 14.5, "r²SCAN": 24.1, "PBEsol": 10.1, "PBEsol on the mesh": 10.3}, "core's_part_of_a_in_HSE06_MHz": -17.3, "axial_b_MHz": {"HSE06": 17.4, "DD-PBE0": 17.4, "r²SCAN": 16.6, "PBEsol": 13.9, "PBEsol on the mesh": 14.1}, "principal_values_in_HSE06_MHz": [49.6, -2.73, -2.46], "axis_of_b_in_HSE06": "0.82 0.45 0.36", "quadrupole_coupling_eQVzz/h_MHz": {"HSE06": 5.12, "DD-PBE0": 5.11, "r²SCAN": 4.78, "PBEsol": 3.98, "PBEsol on the mesh": 4.06}, "η_in_HSE06": 0.03}, {"nucleus": "¹⁴N", "count": 1, "place_Å": "0.00 -1.05 2.38", "from_the_nearest_atom_with_the_most_spin_Å": 3.36, "neighbours": "3 Al at 1.82 to 1.83 Å", "spin_on_each_atom": {"HSE06": 0.24, "DD-PBE0": 0.243, "r²SCAN": 0.296, "PBEsol": 0.356, "PBEsol on the mesh": 0.351}, "spin_in_its_sphere_in_HSE06": {"s": 0.01, "p": 0.165}, "isotropic_a_MHz": {"HSE06": 10.1, "DD-PBE0": 10.0, "r²SCAN": 14.1, "PBEsol": 9.35, "PBEsol on the mesh": 9.34}, "core's_part_of_a_in_HSE06_MHz": -5.89, "axial_b_MHz": {"HSE06": 5.78, "DD-PBE0": 5.86, "r²SCAN": 7.02, "PBEsol": 7.98, "PBEsol on the mesh": 7.86}, "principal_values_in_HSE06_MHz": [21.7, 4.57, 4.11], "axis_of_b_in_HSE06": "0.00 0.10 1.00", "quadrupole_coupling_eQVzz/h_MHz": {"HSE06": 1.4, "DD-PBE0": 1.43, "r²SCAN": 1.84, "PBEsol": 2.27, "PBEsol on the mesh": 2.2}, "η_in_HSE06": 0.01}, {"nucleus": "²⁷Al", "count": 2, "place_Å": "3.13 -1.01 0.38", "from_the_nearest_atom_with_the_most_spin_Å": 1.87, "neighbours": "4 N at 1.87 to 1.89 Å", "spin_on_each_atom": {"HSE06": 0.0, "DD-PBE0": 0.0, "r²SCAN": -0.002, "PBEsol": 0.002, "PBEsol on the mesh": 0.003}, "spin_in_its_sphere_in_HSE06": {"s": -0.003, "p": -0.005, "d": 0.004}, "isotropic_a_MHz": {"HSE06": -14.0, "DD-PBE0": -13.9, "r²SCAN": -13.8, "PBEsol": -11.3, "PBEsol on the mesh": -9.98}, "axial_b_MHz": {"HSE06": 0.62, "DD-PBE0": 0.62, "r²SCAN": 0.51, "PBEsol": 0.57, "PBEsol on the mesh": 0.54}, "principal_values_in_HSE06_MHz": [-14.7, -14.5, -12.8], "axis_of_b_in_HSE06": "0.61 0.65 0.44", "quadrupole_coupling_eQVzz/h_MHz": {"HSE06": 2.6, "DD-PBE0": 2.61, "r²SCAN": 2.47, "PBEsol": 2.58, "PBEsol on the mesh": 2.52}, "η_in_HSE06": 0.78}, {"nucleus": "²⁷Al", "count": 2, "place_Å": "1.54 -3.77 0.38", "from_the_nearest_atom_with_the_most_spin_Å": 1.87, "neighbours": "4 N at 1.87 to 1.89 Å", "spin_on_each_atom": {"HSE06": -0.001, "DD-PBE0": -0.001, "r²SCAN": -0.003, "PBEsol": 0.001, "PBEsol on the mesh": 0.001}, "spin_in_its_sphere_in_HSE06": {"s": -0.003, "p": -0.005, "d": 0.004}, "isotropic_a_MHz": {"HSE06": -13.4, "DD-PBE0": -13.3, "r²SCAN": -13.3, "PBEsol": -10.7, "PBEsol on the mesh": -10.8}, "axial_b_MHz": {"HSE06": 0.46, "DD-PBE0": 0.46, "r²SCAN": 0.34, "PBEsol": 0.35, "PBEsol on the mesh": 0.37}, "principal_values_in_HSE06_MHz": [-14.0, -13.8, -12.5], "axis_of_b_in_HSE06": "0.28 0.82 -0.49", "quadrupole_coupling_eQVzz/h_MHz": {"HSE06": 2.65, "DD-PBE0": 2.64, "r²SCAN": 2.51, "PBEsol": 2.59, "PBEsol on the mesh": 2.55}, "η_in_HSE06": 0.91}, {"nucleus": "²⁷Al", "count": 2, "place_Å": "-1.55 -1.93 -2.18", "from_the_nearest_atom_with_the_most_spin_Å": 1.88, "neighbours": "4 N at 1.88 to 1.89 Å", "spin_on_each_atom": {"HSE06": 0.004, "DD-PBE0": 0.004, "r²SCAN": 0.002, "PBEsol": 0.005, "PBEsol on the mesh": 0.005}, "spin_in_its_sphere_in_HSE06": {"s": -0.003, "p": -0.003, "d": 0.005}, "isotropic_a_MHz": {"HSE06": -11.9, "DD-PBE0": -11.8, "r²SCAN": -11.8, "PBEsol": -9.4, "PBEsol on the mesh": -9.34}, "axial_b_MHz": {"HSE06": 0.81, "DD-PBE0": 0.81, "r²SCAN": 0.68, "PBEsol": 0.67, "PBEsol on the mesh": 0.67}, "principal_values_in_HSE06_MHz": [-12.9, -12.5, -10.3], "axis_of_b_in_HSE06": "-0.40 -0.24 0.88", "quadrupole_coupling_eQVzz/h_MHz": {"HSE06": 3.14, "DD-PBE0": 3.13, "r²SCAN": 2.85, "PBEsol": 2.63, "PBEsol on the mesh": 2.64}, "η_in_HSE06": 0.54}, {"nucleus": "²⁷Al", "count": 2, "place_Å": "1.54 -1.93 2.83", "from_the_nearest_atom_with_the_most_spin_Å": 3.14, "neighbours": "4 N at 1.82 to 1.92 Å", "spin_on_each_atom": {"HSE06": -0.003, "DD-PBE0": -0.003, "r²SCAN": -0.003, "PBEsol": 0.001, "PBEsol on the mesh": 0.001}, "spin_in_its_sphere_in_HSE06": {"s": -0.001, "p": -0.002, "d": 0.001}, "isotropic_a_MHz": {"HSE06": -4.65, "DD-PBE0": -4.67, "r²SCAN": -5.98, "PBEsol": -6.14, "PBEsol on the mesh": -6.03}, "axial_b_MHz": {"HSE06": -0.24, "DD-PBE0": -0.24, "r²SCAN": -0.25, "PBEsol": -0.34, "PBEsol on the mesh": -0.34}, "principal_values_in_HSE06_MHz": [-5.13, -4.56, -4.25], "axis_of_b_in_HSE06": "0.50 0.86 -0.11", "quadrupole_coupling_eQVzz/h_MHz": {"HSE06": -6.62, "DD-PBE0": -6.6, "r²SCAN": -6.2, "PBEsol": -5.95, "PBEsol on the mesh": -5.88}, "η_in_HSE06": 0.46}, {"nucleus": "²⁷Al", "count": 1, "place_Å": "0.00 0.73 2.82", "from_the_nearest_atom_with_the_most_spin_Å": 4.54, "neighbours": "4 N at 1.83 to 1.92 Å", "spin_on_each_atom": {"HSE06": 0.002, "DD-PBE0": 0.002, "r²SCAN": 0.002, "PBEsol": 0.005, "PBEsol on the mesh": 0.005}, "spin_in_its_sphere_in_HSE06": {"s": -0.001, "p": -0.001, "d": 0.002}, "isotropic_a_MHz": {"HSE06": -4.47, "DD-PBE0": -4.47, "r²SCAN": -5.85, "PBEsol": -5.81, "PBEsol on the mesh": -5.68}, "axial_b_MHz": {"HSE06": 0.45, "DD-PBE0": 0.46, "r²SCAN": 0.48, "PBEsol": 0.57, "PBEsol on the mesh": 0.57}, "principal_values_in_HSE06_MHz": [-4.92, -4.92, -3.56], "axis_of_b_in_HSE06": "0.00 1.00 0.07", "quadrupole_coupling_eQVzz/h_MHz": {"HSE06": -6.11, "DD-PBE0": -6.09, "r²SCAN": -5.71, "PBEsol": -5.46, "PBEsol on the mesh": -5.55}, "η_in_HSE06": 0.32}], "agreement_between_methods": {"about": "Each is against HSE06. The overlap is 1 − Σ|s − s′|/Σ(|s| + |s′|) over all atoms, and is 1 where their spins are the same. The counts and the mean are over the shells above that have a principal value of 5 MHz or more in HSE06, and the mean is of the changes' sizes, in the principal value whose axis lies nearest to that of HSE06's largest. DD-PBE0 has nearly HSE06's share of exact exchange in this host, so their agreement is little test.", "DD-PBE0": {"overlap_of_the_atoms'_spins": 1.0, "shells_with_the_same_sign_of_a": "6 of 6", "same_strongest_shell": true, "mean_change_in_the_largest_principal_value_percent": 1}, "r²SCAN": {"overlap_of_the_atoms'_spins": 0.95, "shells_with_the_same_sign_of_a": "6 of 6", "same_strongest_shell": true, "mean_change_in_the_largest_principal_value_percent": 13}, "PBEsol": {"overlap_of_the_atoms'_spins": 0.86, "shells_with_the_same_sign_of_a": "6 of 6", "same_strongest_shell": true, "mean_change_in_the_largest_principal_value_percent": 22}}, "host_crystal": {"space_group": "P6_3mc", "primitive_cell_Å": ["3.1071 0.0000 0.0000", "-1.5536 2.6908 0.0000", "0.0000 0.0000 4.9789"], "supercell_matrix": [[-4, 0, 0], [1, -2, 2], [2, 5, 0]], "nearest_image_Å": 12.4}, "run_times": ["a rough start in PBEsol or PBEsol+U, an HSE06 relaxation, and the couplings in HSE06 and then in the three other methods, and in PBEsol on a mesh, in VASP (159 atoms): 3,928 s on 16 vCPUs (AMD EPYC).", "a rough start in PBEsol or PBEsol+U and an HSE06 relaxation of the other state, in VASP (159 atoms): 1,647 s on 16 vCPUs (AMD EPYC)."]}